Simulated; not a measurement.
{"formula": "C4H16Cl4CuN2O2", "space_group": "C2/c", "property": "magnetic ground state among collinear orders", "method": {"name": "r²SCAN+rVV10", "program": "dft", "known_error": "On insulators without a U in our tests, it told rightly whether a magnet has a net moment or is an antiferromagnet in 124 of 135, missed measured ordered moments by 0.4 μB on average, and gave an order to 9 of 22 that really have none. Its competing phases and elements may have used any of our builds. Put on one zero, their energies agreed within 0.13 meV per atom in nine of ten, but about one magnetic run in fifty ended in another state."}, "notes": ["The moments are spins alone, and a site's is that within a sphere whose radius is about 0.4 of its atom's shortest bond.", "A label such as Cl1 counts that element's sites, in the structure's order.", "r²SCAN binds monovalent Cu in halides too weakly against divalent Cu and the metal, by 0.3 to 0.5 eV for each Cu atom in our tests against measurement. So it makes the real CuCl, CuBr and CuI unstable, and halides with less Cu too stable.", "Without a U, the gap in r²SCAN+rVV10 of a compound with moments on an open d shell can be several times too narrow."], "caution": "Some of these results are doubtful; see the notes after them.", "values": {"magnetic_order": "ferromagnetic", "kind_of_order_is_decided_in_this_method": false, "net_moment_μB_per_formula_unit": 1.0, "magnetisation_T": 0.039, "site_moments_μB": {"Cu": 0.59, "Cl1": 0.07, "Cl2": 0.08}, "list_of_orders": [{"order": "parallel spins", "energy_meV_per_magnetic_atom": 0}, {"order": "spins opposed in none of the Cu–Cu pairs at 6.31 Å and half at 8.53 Å", "energy_meV_per_magnetic_atom": 0.0}, {"order": "spins opposed in none of the Cu–Cu pairs at 6.31 Å and all at 8.53 Å", "energy_meV_per_magnetic_atom": 0.0}, {"order": "spins opposed in half of the Cu–Cu pairs at 6.31 Å and none at 8.53 Å", "energy_meV_per_magnetic_atom": 0.5}, {"order": "spins opposed in all of the Cu–Cu pairs at 6.31 Å and half at 8.53 Å", "energy_meV_per_magnetic_atom": 1.0}]}, "structure": {"cell": {"a": 10.463, "b": 7.062, "c": 16.494, "beta": 103.96}, "sites": [["N", "8f", 0.2449, 0.2498, 0.0857], ["H", "8f", 0.0378, 0.0906, 0.6532], ["H", "8f", 0.0778, 0.2996, 0.6739], ["H", "8f", 0.1011, 0.4131, 0.0058], ["H", "8f", 0.1113, 0.0688, 0.0078], ["H", "8f", 0.1546, 0.2444, 0.8847], ["H", "8f", 0.1928, 0.2484, 0.1311], ["H", "8f", 0.2292, 0.4543, 0.5725], ["H", "8f", 0.2473, 0.0468, 0.5755], ["Cu", "4e", 0, 0.3467, 0.25], ["C", "8f", 0.2069, 0.4214, 0.0326], ["C", "8f", 0.2172, 0.0741, 0.0344], ["O", "8f", 0.0148, 0.2197, 0.6356], ["Cl", "8f", 0.0412, 0.2323, 0.3801], ["Cl", "8f", 0.1988, 0.473, 0.251]], "relaxed_in": "r²SCAN+rVV10", "starting_structure": "a measured one from the Crystallography Open Database"}, "ground_state": {"method": "r²SCAN+rVV10", "program": "dft", "energy_above_hull_meV_per_atom": 87}, "notes_on_the_results": {"notes": ["By their coarse meshes of k-points, the list's energies can be several meV off.", "Its volume ends 6% smaller than in the measured structure from which it began. The calculation leaves out thermal and zero-point expansion.", "The magnetic order is undecided, since the lowest states are too close to rank with confidence. One of them has opposed spins and no net moment, and the values are for another.", "This is the lowest state found from ten collinear starts. The list's distances and energies, per Cu, are from rougher runs with fewer k-points, on the structure relaxed from parallel spins. In the rougher runs, an opposed order at +1.0 meV per Cu has a gap in r²SCAN+rVV10 that is 0.07 eV wider than parallel spins'. The list leaves out further states, from +0.5 up."]}}